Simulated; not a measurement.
{"formula": "C10H6N6O3", "space_group": "P-1", "property": "spin–orbit splittings at the band edges", "method": {"name": "r²SCAN with spin–orbit coupling", "program": "dft", "known_error": "In our tests on 11 semiconductors with no atom heavier than tellurium, r²SCAN's split-off energies were typically 5% under the measured ones (in Carrier and Wei, arXiv:cond-mat/0403409), while its gaps are usually too narrow, and its spin splittings have had only one test against measurement (Sakano et al., arXiv:1205.3005)."}, "notes": ["The bands, and so the gap, were made self-consistent with spin–orbit coupling, with no atom moved.", "The crystal has an inversion, which with time reversal keeps every level twofold, so no band's spins are split.", "Coordinates of k are in the reciprocal axes of the conventional cell.", "The remaining notes are on the crystal's structure and ground state.", "In a crystal of molecules, the gap in r²SCAN+rVV10 was typically 35 to 45% narrower than by G₀W₀ in our tests."], "values": {"r²SCAN_gap_without_the_coupling_eV": 2.23, "r²SCAN_gap_with_the_coupling_eV": 2.23, "valence_top_at": "near k = (0, 0.5, 0.25)", "conduction_bottom_at": "near k = (0.46, 0.44, 0.44)", "valence_spin_splitting_meV": 0, "valence_spin_splitting_coefficient_α_eV_Å": 0, "conduction_spin_splitting_meV": 0, "conduction_spin_splitting_coefficient_α_eV_Å": 0}, "structure": {"cell": {"a": 5.549, "b": 5.42, "c": 17.354, "alpha": 89.04, "beta": 93.35, "gamma": 90.47}, "sites": [["C", "2i", 0.0352, 0.4897, 0.1744], ["C", "2i", 0.1081, 0.4687, 0.0997], ["C", "2i", 0.1519, 0.6524, 0.2254], ["C", "2i", 0.2197, 0.452, 0.5844], ["C", "2i", 0.2943, 0.6165, 0.0747], ["C", "2i", 0.3378, 0.8011, 0.2011], ["C", "2i", 0.3574, 0.1265, 0.3], ["C", "2i", 0.406, 0.7839, 0.1249], ["C", "2i", 0.4472, 0.7566, 0.6635], ["C", "2i", 0.4519, 0.5444, 0.6122], ["H", "2i", 0.0202, 0.3373, 0.0608], ["H", "2i", 0.0442, 0.5225, 0.5967], ["H", "2i", 0.1112, 0.6241, 0.8064], ["H", "2i", 0.1039, 0.6621, 0.2848], ["H", "2i", 0.1648, 0.1483, 0.3031], ["H", "2i", 0.3493, 0.6098, 0.0161], ["O", "2i", 0.2922, 0.1278, 0.9569], ["O", "2i", 0.3542, 0.5487, 0.403], ["O", "2i", 0.4078, 0.8359, 0.8841], ["N", "2i", 0.2225, 0.2573, 0.541], ["N", "2i", 0.2391, 0.0908, 0.5041], ["N", "2i", 0.2418, 0.8605, 0.6873], ["N", "2i", 0.2982, 0.0308, 0.7367], ["N", "2i", 0.4165, 0.0487, 0.9069], ["N", "2i", 0.4568, 0.961, 0.2548]], "relaxed_in": "r²SCAN+rVV10", "starting_structure": "a measured one from the Crystallography Open Database"}, "ground_state": {"method": "r²SCAN+rVV10", "program": "dft", "energy_above_hull_meV_per_atom": 475, "magnetic_order": "none"}, "notes_on_the_results": {"notes": ["Without the coupling, neither edge is a threefold level that lies clear of the other bands, so no split-off energy is given.", "The remaining notes are on the crystal's structure and ground state.", "Its volume ends 9% smaller than in the measured structure from which it began. The calculation leaves out thermal and zero-point expansion."]}, "run_times": {"this_property": ["r²SCAN single point, 2 runs (50 atoms): 11 s (18 k-points) and 33 s (84 k-points) on 16 vCPUs (Intel Xeon).", "r²SCAN single point with band energies, 3 runs (50 atoms, 18 k-points): from 17 s (bands at 30 k-points) to 34 s (bands at 76 k-points) on 16 vCPUs (Intel Xeon), summing to 75 s.", "r²SCAN+SOC single point with band energies (50 atoms, 18 k-points, with a search for the band edges over many further k-points): 42 s on 16 vCPUs (Intel Xeon).", "Together these used 43 vCPU-minutes."]}}